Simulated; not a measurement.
{"formula": "CaTi2O5", "space_group": "Pbam", "property": "point defect", "of": {"defect": "Tb on Ca's site"}, "method": {"name": "HSE06 supercell at one k-point, with the atoms held where r²SCAN left them after a search in PBEsol, and corrected for its size, with the 4f electrons of Tb held in the core, as many as Tb³⁺ has", "program": "VASP 6.6.1, with our DFT code for the band gap and the permittivities, and pydefect 0.10.1 for the correction", "known_error": "This sort of defect wasn't checked systematically, but donors' levels deeper than 0.1 eV were 0.3 eV from measured ones on average, and anion vacancies' 0.5 eV; any level at which the 4f shell of Tb gains or loses an electron is missing, and so is any charge that needs one."}, "notes": ["Charges from +1 to −1 were calculated, in a supercell of 64 atoms whose images lie 9.6 Å apart. There, at one mean-value k-point, away from Γ, VASP relaxed ten defect structures with PBEsol, and then, with r²SCAN, the best at each charge that the defect held. A relaxation stops, often at its first step in the second functional, once it is predicted to gain under 4 meV more in the first or 8 meV in the second, and that gain is counted. One that runs out of steps may have up to 50 meV left. The size correction (after Kumagai and Oba) uses a static permittivity of 15 to 44 by axis.", "Only the nearest neighbours are listed, so longer bonds may be left out.", "In such a compound of Ti, HSE06's gap may be too wide as well as too narrow, and the levels' depths err with it.", "The remaining notes are on the crystal's structure and ground state.", "In a wide-gap oxide of Ti, V, Nb, Ta, Mo or W, the gap in r²SCAN is typically 0 to 15% below the measured edge of absorption, by our tests."], "caution": "Some of these results are doubtful; see the notes after them.", "structure": {"cell": {"a": 7.559, "b": 8.531, "c": 5.854}, "sites": [["Ca", "4g", 0.1362, 0.3353, 0], ["Ti", "4e", 0, 0, 0.2407], ["Ti", "4h", 0.1152, 0.6424, 0.5], ["O", "4f", 0, 0.5, 0.2871], ["O", "4g", 0.1566, 0.0564, 0], ["O", "4h", 0.1585, 0.0742, 0.5], ["O", "8i", 0.1046, 0.7946, 0.2606]], "relaxed_in": "r²SCAN", "starting_structure": "a guess, made by putting other elements into another crystal's structure, and relaxing or resizing it with learned potentials"}, "values": {"host_band_gap_eV": 4.29, "stable_charges": null, "transition_levels": [{"charges": "+1/0", "above_valence_band_eV": null, "below_conduction_band_eV": null}]}, "ground_state": {"method": "r²SCAN", "program": "our DFT code", "energy_above_hull_meV_per_atom": 0, "magnetic_order": "none"}, "notes_on_the_results": {"notes": ["VASP then ran HSE06 on two of the defect's structures and on the perfect cell, with the atoms held. Those are the states that were stable in r²SCAN or might become so, and the hybrid hasn't tested any other charge. The valence-band top is the perfect cell's highest level, moved by r²SCAN's step from its k-point to the true top, and the gap of 4.3 eV is HSE06's by our DFT code.", "The study in r²SCAN has these doubts. An electron traps itself beside it by 0.57 eV, and in the perfect crystal by 0.43 eV, so the defect hardly binds it, and the energy and levels at a charge of 0 aren't counted. The hybrid ran only on its structures, so a level beside a charge of 0 isn't settled here either.", "As the Fermi level rises through the gap, the defect's charge seems to go from +1 to 0. (+1/0) isn't settled, and came out 3.80 eV above the valence-band top and 0.49 eV below the conduction-band bottom. No negative state was found to be stable in the gap (but no starting structure put a second electron into the first one's distortion).", "Counting from the valence-band top, the study from r²SCAN's energies, in the same gap, has (+1/0) at 3.72 eV. That study's energy at a charge of 0 isn't plain r²SCAN's, whose self-interaction tends to spread a carrier. The trapped electron's energy is taken from its orbital, as calculated in the same structure without that carrier. Not all of that study's levels are settled.", "At a charge of +1, it has 8 O at 2.35 to 2.49 Å, where Ca had 8 O at 2.38 to 2.62 Å. At a charge of 0, with one unpaired electron and 77% of the atoms' spin on two Ti, it has 8 O at 2.36 to 2.51 Å, where Ca had 8 O at 2.38 to 2.62 Å.", "With self-interaction taken out, the study in r²SCAN traps an electron 0.57 eV from the conduction-band bottom, at a charge of 0. Methods can differ by half an eV or more on such a carrier, even on one structure.", "The 4f electrons of Tb are held in the core, so any band edge, level or trapping that they would bring is left out. At a charge of −1 the extra electrons spread widely from each of the search's usual starting structures that settled in PBEsol, whose conduction band lies too low. So four distorted starting structures were relaxed again at a k-point where that band lies 0.25 eV higher. None gave a settled structure with those electrons localised in the gap. A DX centre isn't ruled out."]}, "run_times": {"this_property": ["Our DFT code, r²SCAN single point (32 atoms, 24 k-points): 18 s on 4 vCPUs (AMD EPYC).", "Our DFT code, HSE06 single point with band energies (32 atoms, 16 k-points, bands at 4 k-points): 3.1 min on 16 vCPUs (AMD EPYC).", "Our DFT code, r²SCAN single point with band energies (32 atoms, 54 k-points, bands at 4 k-points): 24 s on 4 vCPUs (AMD EPYC).", "Our DFT code, r²SCAN DFPT Γ-point phonons, permittivity and Born charges with their ground state (32 atoms, 24 k-points, further k-points of its own for the field's response): 92 s on 16 vCPUs (AMD EPYC).", "pydefect, finite-size charge corrections, 18 runs: 2 to 4 s each on 4 vCPUs, summing to 45 s.", "Its runs, timed or not, include those on the perfect crystal, and the semilocal search for the defect's structures."]}}